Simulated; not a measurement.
{"formula": "Fe3OF5", "space_group": "Pm", "property": "relaxed structure and formation energy", "method": {"name": "r²SCAN+U (U = 2.5 eV on Fe)", "program": "dft", "known_error": "On oxides and halides with a U in our tests, it missed measured formation enthalpies by 0.03 eV per atom and volumes by 1% on average. Its competing phases and elements may have used any of our builds. Put on one zero, their energies agreed within 0.13 meV per atom in nine of ten, but about one magnetic run in fifty ended in another state."}, "notes": ["A learned potential took the relaxation's first steps, and DFT finished it. No distortion of lower symmetry was looked for, except any that an order of spins or orbitals brings, so the crystal may be unstable against one.", "The hull is built from a list of measured and predicted phases of these elements, in the same method. Most of those were relaxed by a learned potential and then loosely by DFT, which in a few left the potential's cell as it was.", "The energies of the metals with a U, and of O₂, F₂ and Cl₂, each have a shift that is fitted to measured formation enthalpies.", "In our tests on fluorides of Cr and Co, the method favoured the metal's higher valence by about 0.2 eV per metal atom, which bears on the energy above the hull.", "A label such as Fe1 counts that element's sites, in the structure's order.", "The formation energy is relative to Fe's fitted energy, O₂'s fitted energy and F₂'s fitted energy.", "In our tests on five chlorides and bromides, the gap in r²SCAN with a U was up to 1.5 eV too narrow. We have tested no fluoride, whose gap may be several eV too narrow.", "r²SCAN+U can choose the wrong magnetic order, or give one to a crystal that really has none."], "caution": "Some of these results are doubtful; see the notes after them.", "structure": {"cell": {"a": 6.7, "b": 3.146, "c": 10.58, "beta": 108.28}, "sites": [["Fe", "1a", 0, 0, 0], ["Fe", "1a", 0.297, 0, 0.6512], ["Fe", "1a", 0.6326, 0, 0.325], ["Fe", "1b", 0.144, 0.5, 0.3502], ["Fe", "1b", 0.4535, 0.5, 0.9896], ["Fe", "1b", 0.8027, 0.5, 0.6648], ["O", "1a", 0.1974, 0, 0.4568], ["O", "1b", 0.1641, 0.5, -0.0009], ["F", "1a", 0.0648, 0, 0.2003], ["F", "1a", 0.4105, 0, 0.8528], ["F", "1a", 0.546, 0, 0.1289], ["F", "1a", 0.7337, 0, 0.5229], ["F", "1a", 0.8626, 0, 0.805], ["F", "1b", 0.0974, 0.5, 0.6682], ["F", "1b", 0.4204, 0.5, 0.3196], ["F", "1b", 0.5074, 0.5, 0.6588], ["F", "1b", 0.7792, 0.5, 0.0008], ["F", "1b", 0.8396, 0.5, 0.3235]], "relaxed_in": "r²SCAN+U (U = 2.5 eV on Fe)", "before_relaxation": {"source": "a calculated one from the Alexandria database", "space_group": "Pm", "cell": {"a": 6.831, "b": 3.176, "c": 10.781, "beta": 108.34}, "sites": [["Fe", "1a", 0, 0, 0], ["Fe", "1a", 0.2993, 0, 0.6543], ["Fe", "1a", 0.6345, 0, 0.3268], ["Fe", "1b", 0.1445, 0.5, 0.349], ["Fe", "1b", 0.4588, 0.5, 0.9918], ["Fe", "1b", 0.8037, 0.5, 0.6653], ["O", "1a", 0.1975, 0, 0.4543], ["O", "1b", 0.1615, 0.5, 0.0002], ["F", "1a", 0.0662, 0, 0.201], ["F", "1a", 0.4114, 0, 0.8557], ["F", "1a", 0.5468, 0, 0.1302], ["F", "1a", 0.7353, 0, 0.5252], ["F", "1a", 0.8647, 0, 0.8047], ["F", "1b", 0.0988, 0.5, 0.6672], ["F", "1b", 0.4231, 0.5, 0.3216], ["F", "1b", 0.5075, 0.5, 0.6599], ["F", "1b", 0.7833, 0.5, 0.0013], ["F", "1b", 0.8408, 0.5, 0.325]]}}, "values": {"formation_energy_eV_per_atom": -2.371, "energy_above_hull_meV_per_atom": 27, "band_gap_eV": 0.52, "gap_is_direct": false, "least_direct_gap_eV": 0.53, "density_g_per_cm3": 4.37, "volume_Å3_per_atom": 11.77, "magnetic_order": "ferrimagnetic", "kind_of_order_is_decided_in_this_method": true, "net_moment_μB_per_formula_unit": 0.0, "dimensions_of_bonding": 3, "is_polar": true, "nearest_neighbours_Å": {"Fe–O": 1.9, "Fe–F": 1.96}, "neighbours": {"Fe1 and Fe4": "2 O at 1.90 to 1.92 Å and 4 F at 1.97 to 2.18 Å [FeO₂F₄ octahedron, uneven bonds, angles 78 to 112°]", "Fe2 and Fe5": "1 O at 1.95 to 1.97 Å and 5 F at 2.03 to 2.15 Å [FeOF₅ octahedron, angles 83 to 97°]", "Fe3 and Fe6": "6 F at 1.96 to 2.12 Å [FeF₆ octahedron, angles 83 to 97°]", "O1 and O2": "3 Fe at 1.90 to 1.97 Å", "F1": "3 Fe (1 at 2.03 and 2 at 2.18 Å)", "F2, F3, F4, F5, F6, F7 and F10": "3 Fe at 1.96 to 2.12 Å", "F8": "3 Fe (1 at 1.96 and 2 at 2.10 Å)", "F9": "3 Fe (1 at 2.15 and 2 at 2.16 Å)"}, "shortest_distances_of_other_pairs_Å": {"Fe–Fe": 3.15}, "lowest_mixture_of_other_formulas": [{"formula": "FeF2", "space_group": "P4_2/mnm", "share_of_atoms": 0.667, "formation_energy_eV_per_atom": -2.537, "structure_is_from": "the Materials Project"}, {"formula": "Fe2O3", "space_group": "R-3c", "share_of_atoms": 0.185, "formation_energy_eV_per_atom": -1.703, "structure_is_from": "the Materials Project"}, {"formula": "FeF3", "space_group": "R-3c", "share_of_atoms": 0.148, "formation_energy_eV_per_atom": -2.638, "structure_is_from": "the Materials Project"}], "energy_above_that_mixture_meV_per_atom": 27}, "notes_on_the_results": {"notes": ["Through their 2 O and 4 F, Fe1 and Fe4 each share edges with 2 Fe, and corners with 8 Fe (Fe–O/F–Fe 124 to 133°). Through their 1 O and 5 F, Fe2 and Fe5 each share edges with 2 Fe, and corners with 8 Fe (Fe–O/F–Fe 124 to 133°). Through their 6 F, Fe3 and Fe6 each share edges with 2 Fe, and corners with 8 Fe (Fe–F–Fe 131 to 132°).", "Another structure of this formula, one from the Materials Project in space group C2/m, lies 13 meV per atom below the crystal. That structure has a formation energy of −2.384 eV per atom and 11.8 Å³ per atom, and is listed with 18 atoms in its primitive cell. On its own mesh of k-points, that structure's gap is 1.1 eV in r²SCAN+U (a full calculation may find another magnetic order, and a gap that differs by about 1 eV).", "Its opposed Fe moments are equal, as in an antiferromagnet, and it counts as ferrimagnetic only because no symmetry relates their sites.", "In rougher runs, whose k-points may differ, another magnetic order lies only 3.2 meV per Fe above the one that is given, and has a gap in r²SCAN+U that is about 0.4 eV wider.", "Occupations of the d shells' natural orbitals, out of 1 for each spin, with U = 2.5 eV on Fe: Fe1, majority 1.00, 0.99 × 4 and minority 0.24, 0.20, 0.12, 0.09 × 2; Fe2, majority 1.00 × 3, 0.99, 0.98 and minority 0.99, 0.12, 0.06, 0.04 × 2; Fe3, majority 1.00 × 3, 0.99 × 2 and minority 1.00, 0.10, 0.06, 0.03 × 2; Fe4, majority 1.00, 0.99 × 4 and minority 0.23, 0.21, 0.13, 0.10, 0.09. Other sites are left out.", "The electrons with a U may settle in several states, and this is the lowest that a search found in this cell.", "The band gap runs from the top of the valence bands at the zone-boundary point k = (0.5, 0.5, −0.5) in the spin of the negative moments to the bottom of the conduction bands at the zone-boundary point k = (0.5, 0.5, 0) in the other. The least direct gap within one spin lies at the zone-boundary point k = (0.5, 0.5, 0). Here k is in the reciprocal axes of the conventional cell."]}, "run_times": {"relaxation_and_ground_state": ["The learned potential PET-OMat, first guess at the structure, which DFT may not use (18 atoms): 12 s on 4 vCPUs (AMD EPYC).", "r²SCAN+U single point, 6 runs (18 atoms): from 16 s (24 k-points, spin-polarised, light settings) to 57 s (48 k-points, spin-polarised) on 4 vCPUs (AMD EPYC), summing to 3.4 min.", "r²SCAN+U single point, 59 runs (spin-polarised): from 11 s (18 atoms, 84 k-points, light settings) to 2.6 min (36 atoms, 120 k-points) on 16 vCPUs, summing to 34 min.", "r²SCAN+U search for the lowest filling of the orbitals, 2 runs (18 atoms, 15 k-points, spin-polarised, light settings): 38 s to 4.3 min each on 4 vCPUs (AMD EPYC).", "r²SCAN+U relaxation, 10 runs (spin-polarised): from 39 s (18 atoms, 84 k-points, 7 steps) to 88 s (36 atoms, 48 k-points, 2 steps) on 16 vCPUs (AMD EPYC), summing to 11 min.", "r²SCAN+U single point with band energies, 2 runs (18 atoms, 240 k-points, spin-polarised): 35 s (bands at 35 k-points) and 90 s (bands at 193 k-points) on 16 vCPUs.", "Together these used 13 vCPU-hours."]}}